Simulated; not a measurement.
{"formula": "Si2(CN2)N2", "space_group": "Aea2", "property": "point defect", "of": {"defect": "Hf on C's site"}, "method": {"name": "HSE06 supercell at one k-point, with the atoms relaxed from where r²SCAN left them after a search in PBEsol, and corrected for its size", "program": "VASP 6.6.1, with our DFT code for the band gap and the permittivities, and pydefect 0.10.1 for the correction", "known_error": "Twelve levels of V to Ni in five semiconductors, none an oxide or halide, lay 0.2 eV too near the valence band on average and up to 0.75; those tests had no relaxation in the hybrid and no 4d or 5d guest. This method failed a later check on impurities of many sorts, though it would have passed without the cases in Ge. It missed 11 of 52 measured levels, and we allowed at most a fifth. With each missed one put at a band edge, it was off by 17% of the gap on average, and a guess of mid-gap by 24%. That leaves out 54 more, which it hadn't settled or hadn't been run for. Of the 33 in hosts other than Ge it missed 2, and was off by 9%, against that guess's 24%."}, "notes": ["Charges from +2 to −4 were calculated, in a supercell of 84 atoms whose images lie 10.9 Å apart. There, at one mean-value k-point, away from Γ, VASP relaxed 31 defect structures with PBEsol, and then, with r²SCAN, the best at each charge that the defect held. A relaxation stops, often at its first step in the second functional, once it is predicted to gain under 4 meV more in the first or 8 meV in the second, and that gain is counted. One that runs out of steps may have up to 50 meV left. The size correction (after Kumagai and Oba) uses a static permittivity of 4.9 to 8.8 by axis.", "Spin–orbit coupling is left out, though it is strong in the 5d shell of Hf, so any level or spin that involves that shell is less sure.", "The remaining notes are on the crystal's structure and ground state.", "The gap in r²SCAN is typically 20 to 30% too narrow, by our tests."], "caution": "Some of these results are doubtful; see the notes after them.", "values": {"stable_charges": null, "transition_levels": null}, "structure": {"cell": {"a": 5.469, "b": 13.925, "c": 4.85}, "sites": [["Si", "8b", 0.0971, 0.2023, 0], ["C", "4a", 0, 0, 0.0489], ["N", "8b", 0.0286, 0.0856, 0.0551], ["N", "8b", 0.1257, 0.2281, 0.6543]], "relaxed_in": "r²SCAN", "starting_structure": "a calculated one from the Materials Project"}, "ground_state": {"method": "r²SCAN", "program": "our DFT code", "energy_above_hull_meV_per_atom": 85, "magnetic_order": "none"}, "notes_on_the_results": {"notes": ["The defect's levels aren't settled, since at a charge of 0 a run didn't finish or didn't settle. The study goes on without counting those runs of the defect, so none of the numbers below is settled.", "VASP then relaxed the perfect cell and seven of the defect's structures in HSE06, on the same lattice. The perfect cell's atoms moved by up to 0.02 Å, which gained 0.03 eV, and the defect's structures were given the same moves beforehand. The valence-band top is the perfect cell's highest level, moved by r²SCAN's step from its k-point to the true top. The gap of 5.79 eV is HSE06's by our DFT code on r²SCAN's structure, plus the 0.02 eV by which relaxing widened it at the cell's k-point.", "As the Fermi level rises through the gap, the defect's charge goes from +2 to +1, then 0, then −2, then −4. (+2/+1) lies 0.16 eV above the valence-band top and 5.63 eV below the conduction-band bottom. (+1/0) lies 1.97 eV above the valence-band top and 3.83 eV below the conduction-band bottom. (0/−2) lies 4.20 eV above the valence-band top and 1.59 eV below the conduction-band bottom. It takes more than one electron at once, but there the charge −1 lies 0.01 eV higher, so near that a negative U isn't shown. (−2/−4) lies 5.31 eV above the valence-band top and 0.48 eV below the conduction-band bottom. It takes more than one electron at once, but there the charge −3 lies 0.01 eV higher, so near that a negative U isn't shown.", "Counting from the valence-band top, the study from r²SCAN's energies, in HSE06's gap of 5.77 eV on r²SCAN's structure, has (+2/+1) at 0.44 eV; (+1/0) at 2.10 eV; (0/−1) at 4.11 eV; (−1/−2) at 4.29 eV; (−2/−3) at 5.26 eV; (−3/−4) at 5.29 eV.", "At a charge of 0, it has 2 N at 1.86 to 1.89 Å, where C had 2 N at 1.20 Å, and lies 1.8 Å off the site, and one N atom has moved 0.8 Å off its site. At a charge of +1, with one unpaired electron and 76% of the atoms' spin on two N, it has 2 N at 1.84 to 1.96 Å, where C had 2 N at 1.20 Å, and lies 2.0 Å off the site, and one N atom has moved 0.8 Å off its site. At a charge of −2, it has 2 N at 1.88 Å and 1 C at 2.28 Å, where C had 2 N at 1.20 Å, and lies 1.4 Å off the site. At a charge of +2, it has 4 N at 1.91 to 2.31 Å, where C had 2 N at 1.20 Å, and lies 2.2 Å off the site, and one N atom has moved 0.9 Å off its site. At a charge of −4, it has 2 N at 1.90 to 1.93 Å and 2 C at 2.31 Å, where C had 2 N at 1.20 Å, and lies 1.3 Å off the site.", "The defect's own relaxation in HSE06 gained 0.04 eV at +2, 0.04 eV at +1, 0.06 eV at 0, 0.04 eV at −1, 0.06 eV at −2, 0.15 eV at −3 and 0.03 eV at −4.", "At a charge of +1 the defect can capture an electron from the conduction-band bottom, which frees 3.83 eV. Its luminescence isn't settled, since its levels aren't, so these numbers are only for information. The atoms then move, by 3.5 amu^½ Å in mass-weighted distance, and give 0.88 eV to phonons, so the emission peaks at 2.95 eV. Of that relaxation, 0.26 eV is the correction for the cell's size, mostly for the ions' polarisation beyond it. The motion and its forces are only those within the cell. By the forces that set off that motion, the phonons' mean energy is 78 meV, and so the Huang–Rhys factor is 11. That makes the band 0.61 eV wide at half its height in the cold, and 0.65 eV at 300 K. The two states' parabolas cross 2.5 eV up, which is the classical barrier to capture without light. Any error in HSE06's gap passes into these energies.", "At a charge of 0 at least one starting structure didn't settle, or rearranged the whole cell, and is left out. Where Hf has a partly filled d or f shell, its levels are less sure, since its starting structures and spins come from semilocal functionals, and a hybrid too can misplace such a shell. That near the valence-band top, and at so high a charge, (+2/+1) may not lie in the gap at all, given the error of the correction for the cell's size.", "Each charge's spin was chosen at a k-point that splits degenerate levels, and in PBEsol unless another came close there, so a higher one may be the true one. At a charge of +1 and +2 it has moved so far that it is really an interstitial beside a vacancy. An electron that might trap itself beside it wasn't sought. This Hf has no valence electron left to give once the defect's charge is 0, so at +2 the further holes are on the host's atoms. Only the nearest neighbours are listed, so longer bonds may be left out.", "No functional gave this defect settled charges or levels, so there are none to compare.", "Across a series of dopants on C's site in this crystal, r²SCAN, HSE06 and DD-RSH-CAM only partly agree on the trend of the levels that all three give as values. Among 9 dopants, 21 pairs of those levels have the same charges and lie at least 5% of the gap apart in some functional, and all three put 16 of these pairs in the same order. That leaves out any level that one of them doesn't settle, on which they may agree less. On whether a dopant can turn positive, negative, both or neither anywhere in the gap, they agree for 4 of the 6 whose stable charges all three give."]}, "run_times": {"this_property": ["Our DFT code, r²SCAN single point (14 atoms, 75 k-points): 8 s on 4 vCPUs (AMD EPYC).", "Our DFT code, HSE06 single point with band energies (14 atoms, 36 k-points, bands at 5 k-points): 26 s on 16 vCPUs (AMD EPYC).", "Our DFT code, r²SCAN single point with band energies (14 atoms, 144 k-points, bands at 4 k-points): 12 s on 4 vCPUs (AMD EPYC).", "Our DFT code, r²SCAN DFPT Γ-point phonons, permittivity and Born charges with their ground state (14 atoms, 75 k-points, further k-points of its own for the field's response): 12 s on 16 vCPUs (AMD EPYC).", "pydefect, finite-size charge corrections, 41 runs: 2 to 4 s each on 4 vCPUs, summing to 98 s.", "Its runs, timed or not, include those on the perfect crystal, and the semilocal search for the defect's structures."]}}